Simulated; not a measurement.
{"formula": "NbW2MoB4", "space_group": "Amm2", "property": "relaxed structure and formation energy", "method": {"name": "r²SCAN", "program": "our DFT code", "known_error": "On alloys and other crystals with few anions or none in our tests, it missed measured formation enthalpies by 0.05 eV per atom and volumes by 1.5% on average. Its competing phases and elements may have used one too. Put on one zero, their energies agreed within 0.13 meV per atom in nine of ten, but about one magnetic run in fifty ended in another state."}, "notes": ["A learned potential took the relaxation's first steps, and DFT finished it. No distortion of lower symmetry was looked for, except any that an order of spins or orbitals brings, so the crystal may be unstable against one.", "The values with spin–orbit coupling rest on a further run, with no atom moved. All the others leave it out. In our tests on six compounds, our DFT code and VASP differed by 0.01 eV per atom on average in the coupling's effect on the formation energy.", "The hull is built from a list of measured and predicted phases of these elements, in the same method. Most of those were relaxed by a learned potential and then loosely by DFT, which in a few left the potential's cell as it was.", "In our tests the cohesive energies of 22 transition metals missed by 0.4 eV per atom on average, and a compound carries its elements' errors in proportion.", "The states at the Fermi level are averaged over about 0.1 eV.", "A label such as B1 counts that element's sites, in the structure's order.", "Our list of phases has no other structure of this formula, so none was compared."], "values": {"formation_energy_eV_per_atom": -0.54, "energy_above_hull_meV_per_atom": 6, "cohesive_energy_eV_per_atom": 7.14, "band_gap_eV": 0.0, "states_at_fermi_level_per_eV_per_atom": 0.34, "unenhanced_sommerfeld_coefficient_mJ_per_K2_per_mol_of_atoms": 0.79, "density_g_per_cm3": 11.78, "volume_Å3_per_atom": 10.57, "magnetic_order": "none", "formation_energy_with_spin_orbit_eV_per_atom": -0.527, "band_gap_with_spin_orbit_eV": 0.0, "states_at_fermi_level_with_spin_orbit_per_eV_per_atom": 0.34, "dimensions_of_bonding": 3, "is_polar": true, "nearest_neighbours_Å": {"B–B": 1.85, "W–B": 2.32, "Mo–B": 2.34, "Nb–B": 2.35}, "neighbours": {"Nb": "7 B (4 at 2.35, 2 at 2.38 and 1 at 2.50 Å), 6 W (4 at 2.87 and 2 at 2.94 Å), 2 Mo at 3.10 Å and 2 Nb at 3.19 Å", "W": "7 B (2 at 2.32, 4 at 2.35 and 1 at 2.54 Å), 3 Mo (2 at 2.85 and 1 at 2.91 Å), 3 Nb (2 at 2.87 and 1 at 2.94 Å) and 4 W (1 at 3.05, 1 at 3.15 and 2 at 3.19 Å)", "Mo": "7 B (4 at 2.34, 2 at 2.37 and 1 at 2.51 Å), 6 W (4 at 2.85 and 2 at 2.91 Å), 2 Nb at 3.10 Å and 2 Mo at 3.19 Å", "B1": "2 B at 1.87 Å (114° apart), 4 W at 2.35 Å and 3 Nb (2 at 2.38 and 1 at 2.50 Å)", "B2": "2 B at 1.85 Å (113° apart), 4 W at 2.32 Å and 3 Mo (2 at 2.37 and 1 at 2.51 Å)", "B3": "2 B at 1.85 and 1.87 Å (113° apart), 2 Mo at 2.34 Å, 2 Nb at 2.35 Å and 3 W (2 at 2.35 and 1 at 2.54 Å)"}, "lowest_mixture_of_other_formulas": [{"formula": "WMoB2", "space_group": "I4_1md", "share_of_atoms": 0.5, "formation_energy_eV_per_atom": -0.458, "structure_is_from": "OQMD"}, {"formula": "NbWB2", "space_group": "Amm2", "share_of_atoms": 0.5, "formation_energy_eV_per_atom": -0.634, "structure_is_from": "the Materials Project"}], "energy_above_that_mixture_meV_per_atom": 6}, "structure": {"cell": {"a": 6.202, "b": 3.19, "c": 8.546}, "sites": [["Nb", "2a", 0, 0, 0], ["W", "4c", 0.2538, 0, 0.2902], ["Mo", "2b", 0.5, 0, 0.001], ["B", "2a", 0, 0, 0.7072], ["B", "2b", 0.5, 0, 0.7069], ["B", "4c", 0.2518, 0, 0.5875]], "relaxed_in": "r²SCAN", "before_relaxation": {"source": "a calculated one, made by putting other elements into a structure from the Materials Project or the Crystallography Open Database and relaxing it with the learned potential PET-OMat", "space_group": "Amm2", "cell": {"a": 6.222, "b": 3.205, "c": 8.587}, "sites": [["Nb", "2a", 0, 0, 0], ["W", "4c", 0.2546, 0, 0.2903], ["Mo", "2b", 0.5, 0, 0.0015], ["B", "2a", 0, 0, 0.7076], ["B", "2b", 0.5, 0, 0.7069], ["B", "4c", 0.2528, 0, 0.5879]]}}, "notes_on_the_results": {"notes": ["The formation energy is relative to bcc Nb, bcc W, bcc Mo and α-rhombohedral B.", "No lower state came from starting with parallel or opposed spins."]}, "run_times": {"relaxation_and_ground_state": ["Our DFT code, r²SCAN single point, 7 runs (8 atoms): from 10 s (120 k-points, spin-polarised) to 28 s (1,024 k-points) on 4 vCPUs, summing to 1.8 min.", "Our DFT code, r²SCAN single point, 4 runs (16 atoms, spin-polarised, light settings): from 14 s (192 k-points) to 15 s (200 k-points) on 16 vCPUs (AMD EPYC), summing to 59 s.", "Our DFT code, r²SCAN relaxation, 2 runs (8 atoms): 11 s (480 k-points, 6 steps) and 22 s (1,024 k-points, 5 steps) on 16 vCPUs (AMD EPYC).", "Our DFT code, r²SCAN single point with band energies (8 atoms, 540 k-points, bands at 404 k-points): 12 s on 16 vCPUs (AMD EPYC).", "Our DFT code, r²SCAN single point with density of states (8 atoms, 300 k-points, 2,400-point k-mesh for the density of states): 9 s on 16 vCPUs (AMD EPYC).", "Our DFT code, r²SCAN+SOC single point with density of states (8 atoms, 300 k-points, 2,400-point k-mesh for the density of states): 26 s on 16 vCPUs (AMD EPYC).", "Together these used 44 vCPU-minutes."]}}